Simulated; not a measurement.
{"material": "MgZr2", "space_group": "R-3m (166)", "method": "Plane-wave PAW DFT in our DFT code, on a perfect, fully ordered crystal, which may really be disordered, or stable only at another pressure or temperature. The main method, r²SCAN, relaxed it at 0 K within its space group, and searched its primitive cell for a lower electronic or magnetic state. Its Fermi surface is in r²SCAN, PBEsol, LAK (the meta-GGA of Lebeda, Aschebrock and Kümmel), HSE06 and r²SCAN with spin–orbit coupling, all from that structure and any moments, with no further search. Spin–orbit coupling is left out unless it's named. The interpolated bands were cut into sheets at a row of energies, for a thermal mean at 295 K, and Chambers's formula was summed over the electrons' semiclassical orbits on them, without magnetic breakdown. Except in any section on phonons, the scattering isn't calculated. Every state is assumed to have either the same mean free path λ or the same relaxation time, whose size then cancels from the weak-field Hall coefficient.", "definitions": "The Hall tensor R is that of E = (R B) × J, and is negative for electrons. Its mean is a third of its trace. The Hall density is 1/|eR|, from that mean, and counts the carriers only for a single round pocket. ρλ is the resistivity times an equal path, and its mean is that of the mean conductivity. The Hall mobility is the size of the mean R over the mean resistivity, so in an anisotropic metal it mixes directions. It's left out where the anisotropy is extreme, or puts it above the mobility for every choice of axes. The ballistic conductance is per area of the named plane. x lies along a, y in the plane of a and b, and z at right angles to both.", "tests": "Our tests, as shares of a Hall tensor's largest component (or of 0.5e-10 m³/C, if that is more), for assumed scattering: in the main method, finer meshes and sheets moved about 4,000 metals' tensors at 0 K by a median 0.3%, about one in 100 by over 10%, and the worst by 56%. Our own sum over the triangles stands in for the orbits where the usual sheets failed, where ρλ differs over tenfold between directions, or where the tensors at 0 and 295 K lie very far apart. In PBEsol, VASP with BoltzTraP2 repeated 131 cells of up to 8 atoms within a median 2.5% for equal paths and 5% for equal times, though a tenth were over about 20% off, and the worst 73%. The finer settings moved the mean transverse magnetoresistance at 100 T nm by a median 0.3% of itself and up to 20%, where it's over 0.001%. HSE06's k-mesh is twice as coarse as the others', and neither it nor the phonons' meshes were tested.", "lab_check": "Our Hall coefficients missed their lab check, which was fixed beforehand for equal paths. In 15 nonmagnetic compounds at room temperature, two of them silicides and none an aluminide, the main method's differed from the measured ones by a median 59%, with one sign wrong, and 5 of 14 elements' signs were wrong too. For equal times the compounds' differed by 57%, with no sign wrong. With the phonons' own scattering they differed by 39%, with no sign wrong, in the 14 that gave a value. Most of the measurements are of films or were read off figures, and three doubtful ones were left out. Other studies of three of our worst misses, which we looked for only afterwards, differ from those used by up to tenfold and lie nearer to ours, so these figures may overstate our errors up to twofold.", "doubts": ["Some of these results are doubtful; see the notes after them."], "with_the_phonons'_scattering": {"method": "The linearised Boltzmann equation was solved at 295 K, at each functional's own 0 K lattice and without spin–orbit coupling, with harmonic phonons and their couplings from density-functional perturbation theory. It leaves out thermal expansion, anharmonicity, defects and all other scattering. The mean free path is ρλ over the resistivity, averaged over three axes.", "by_method": {"r²SCAN": {"Hall_coefficient_1e-10_m3_C": {"field along a": -9.71, "field along c": -8.29, "mean": -9.24}, "resistivity_uohm_cm": {"along a": 40.0, "along c": 215.0, "mean": 54.9}, "mean_free_path_nm": 3.97, "Hall_mobility_cm2_V_s": 17.0, "cell_lengths_A": [3.237, 3.237, 23.329]}, "PBEsol": {"Hall_coefficient_1e-10_m3_C": {"field along a": 2.97, "field along c": -3.78, "mean": 0.719}, "resistivity_uohm_cm": {"along a": 42.2, "along c": 70.4, "mean": 48.7}, "mean_free_path_nm": 3.66, "Hall_mobility_cm2_V_s": 1.5, "cell_lengths_A": [3.185, 3.185, 23.196]}, "RPBE": {"Hall_coefficient_1e-10_m3_C": {"field along a": -7.93, "field along c": -8.21, "mean": -8.02}, "resistivity_uohm_cm": {"along a": 39.4, "along c": 187.0, "mean": 53.5}, "mean_free_path_nm": 4.02, "Hall_mobility_cm2_V_s": 15.0, "cell_lengths_A": [3.262, 3.262, 23.538]}}, "the_resistivity's_lab_check": "This method missed its lab check. At room temperature the main method differed from the measured phonon-limited resistivities of 10 compounds by a factor of 1.6 on average (7 too low). Studies of one compound can differ by 70%. It differed from 16 less certain values, most of which include defects' resistance, by a factor of 1.9 on average (15 too low).", "notes_on_the_results": {"doubts": ["With the phonons' scattering, the methods disagree on the mean Hall coefficient's sign."]}}, "Hall_coefficient_at_295_K_for_assumed_scattering_1e-10_m3_C": {"r²SCAN": {"equal_mean_free_paths": {"field along a": -3.06, "field along c": -4.46, "mean": -3.53}, "equal_relaxation_times": {"field along a": -6.9, "field along c": -5.46, "mean": -6.42}}, "PBEsol": {"equal_mean_free_paths": {"field along a": 3.43, "field along c": -3.5, "mean": 1.12}, "equal_relaxation_times": {"field along a": -3.72, "field along c": -5.26, "mean": -4.23}}, "LAK": {"equal_mean_free_paths": {"field along a": -3.86, "field along c": -4.42, "mean": -4.05}, "equal_relaxation_times": {"field along a": -6.83, "field along c": -5.12, "mean": -6.26}}, "HSE06": {"equal_mean_free_paths": {"field along a": -4.18, "field along c": -4.59, "mean": -4.32}, "equal_relaxation_times": {"field along a": -6.9, "field along c": -5.03, "mean": -6.28}}, "r²SCAN with spin–orbit coupling": {"equal_mean_free_paths": {"field along a": -3.18, "field along c": -4.48, "mean": -3.61}, "equal_relaxation_times": {"field along a": -6.96, "field along c": -5.47, "mean": -6.47}}}, "its_mean_for_equal_paths": {"sign": "The methods disagree on its sign.", "range_across_methods_1e-10_m3_C": 5.44, "as_percent_of_their_mean_size": 160.0, "equal_times_give_the_opposite_sign_in": ["PBEsol"]}, "by_band_in_r²SCAN_for_equal_paths": {"about": "The bands near the Fermi level, upwards in energy, but for those with next to no part. Two that a screw axis sticks together on a face of the zone count as one.", "bands": [{"percent_of_the_conductivity": 33.0, "part_of_the_mean_Hall_coefficient_1e-10_m3_C": 1.27}, {"percent_of_the_conductivity": 42.3, "part_of_the_mean_Hall_coefficient_1e-10_m3_C": -3.29}, {"percent_of_the_conductivity": 24.7, "part_of_the_mean_Hall_coefficient_1e-10_m3_C": -1.51}]}, "magnetoresistance": {"about": "The rise of the resistivity in a field, in % and to no finer than 0.001, for equal paths. It depends only on the field times the path. A mean is over fields and currents along x, y and z. These values have no lab check.", "transverse_mean": {"r²SCAN": {"100 T nm": 0.67, "1000 T nm": 34.0}, "PBEsol": {"100 T nm": 1.3, "1000 T nm": 48.0}, "LAK": {"100 T nm": 0.6, "1000 T nm": 34.0}, "HSE06": {"100 T nm": 0.58, "1000 T nm": 33.0}, "r²SCAN with spin–orbit coupling": {"100 T nm": 0.62, "1000 T nm": 34.0}}, "longitudinal_mean": {"r²SCAN": {"100 T nm": 0.49, "1000 T nm": 22.0}, "PBEsol": {"100 T nm": 0.61, "1000 T nm": 22.0}, "LAK": {"100 T nm": 0.5, "1000 T nm": 23.0}, "HSE06": {"100 T nm": 0.52, "1000 T nm": 25.0}, "r²SCAN with spin–orbit coupling": {"100 T nm": 0.45, "1000 T nm": 22.0}}, "in_r²SCAN_at_100_T_nm": {"field along x": {"current along x": 0.094, "current along y": 0.086, "current along z": 1.4}, "field along y": {"current along x": 0.086, "current along y": 0.094, "current along z": 1.4}, "field along z": {"current along x": 0.49, "current along y": 0.49, "current along z": 1.3}}}, "Fermi_surface": {"r²SCAN": {"rho_lambda_1e-16_ohm_m2": {"along a": 14.8, "along c": 97.9, "mean": 20.6}, "mean_speed_1e5_m_s": 5.01, "ballistic_conductance_1e15_S_m2": {"(0001)": 0.163, "(10-10)": 0.441, "(11-20)": 0.451, "(10-11)": 0.438}}, "PBEsol": {"rho_lambda_1e-16_ohm_m2": {"along a": 14.3, "along c": 55.9, "mean": 19.0}, "mean_speed_1e5_m_s": 4.47, "ballistic_conductance_1e15_S_m2": {"(0001)": 0.217, "(10-10)": 0.465, "(11-20)": 0.476, "(10-11)": 0.462}}, "LAK": {"rho_lambda_1e-16_ohm_m2": {"along a": 14.7, "along c": 108.0, "mean": 20.6}, "mean_speed_1e5_m_s": 5.23, "ballistic_conductance_1e15_S_m2": {"(0001)": 0.155, "(10-10)": 0.443, "(11-20)": 0.452, "(10-11)": 0.44}}, "HSE06": {"rho_lambda_1e-16_ohm_m2": {"along a": 14.9, "along c": 122.0, "mean": 21.1}, "mean_speed_1e5_m_s": 5.96, "ballistic_conductance_1e15_S_m2": {"(0001)": 0.144, "(10-10)": 0.435, "(11-20)": 0.443, "(10-11)": 0.432}}, "r²SCAN with spin–orbit coupling": {"rho_lambda_1e-16_ohm_m2": {"along a": 14.8, "along c": 99.4, "mean": 20.6}, "mean_speed_1e5_m_s": 4.99, "ballistic_conductance_1e15_S_m2": {"(0001)": 0.162, "(10-10)": 0.441, "(11-20)": 0.451, "(10-11)": 0.437}}}, "at_0_K": {"Hall_coefficient_1e-10_m3_C": {"r²SCAN": {"equal_mean_free_paths": {"field along a": -3.51, "field along c": -4.5, "mean": -3.84}, "equal_relaxation_times": {"field along a": -7.01, "field along c": -5.47, "mean": -6.5}}}, "largest_change_of_a_component_with_finer_meshes_and_sheets_in_r²SCAN": {"equal_mean_free_paths": {"1e-10_m3_C": 0.017, "percent_of_the_largest_component": 0.4}, "equal_relaxation_times": {"1e-10_m3_C": 0.023, "percent_of_the_largest_component": 0.3}}}, "second_code": {"method": "VASP 6.6.1's PBEsol bands on the same structure, interpolated by BoltzTraP2 and summed at 295 K by our own code. That interpolation converges slowly where bands cross, so its values on a coarser mesh are given too.", "Hall_coefficient_1e-10_m3_C_from_8877_distinct_k_points": {"equal_mean_free_paths": {"field along a": 3.38, "field along c": -3.51, "mean": 1.08}, "equal_relaxation_times": {"field along a": -3.73, "field along c": -5.25, "mean": -4.24}}, "Hall_coefficient_1e-10_m3_C_from_3700_distinct_k_points": {"equal_mean_free_paths": {"field along a": 3.35, "field along c": -3.51, "mean": 1.06}, "equal_relaxation_times": {"field along a": -3.76, "field along c": -5.27, "mean": -4.26}}, "largest_difference_from_dft's_PBEsol_as_percent_of_its_largest_component": {"equal_mean_free_paths": 1.7, "equal_relaxation_times": 0.3}}, "copper_calculated_likewise": {"Hall_coefficient_at_295_K_1e-10_m3_C": {"with_the_phonons'_scattering": {"r²SCAN": -0.399, "PBEsol": -0.389, "RPBE": -0.477}, "equal_mean_free_paths": {"r²SCAN": -0.357, "PBEsol": -0.358, "LAK": -0.35, "HSE06": -0.375}, "equal_relaxation_times": {"r²SCAN": -0.452, "PBEsol": -0.453, "LAK": -0.444, "HSE06": -0.472}}, "transverse_magnetoresistance_at_100_T_nm_percent": {"r²SCAN": 0.027, "PBEsol": 0.027, "LAK": 0.027, "HSE06": 0.028}}, "structure_in_r²SCAN": {"conventional_cell": {"lengths_A": [3.2365, 3.2365, 23.3294], "angles_deg": [90.0, 90.0, 120.0]}, "primitive_vectors_A": [[1.6183, 0.9343, 7.7765], [-1.6183, 0.9343, 7.7765], [0.0, -1.8686, 7.7765]], "fractional_sites": [["Mg", 0.0, 0.0, 0.0], ["Zr", 0.2193, 0.2193, 0.2193], ["Zr", 0.7807, 0.7807, 0.7807]]}, "notes_on_the_results": {"doubts": ["In HSE06 the program warned of a possible lower state, with a gap or unpaired spins, though true metals can get that warning too. None was searched for.", "The mean Hall coefficient's sign depends on the scattering: r²SCAN's for equal paths is the opposite of that for the phonons' own scattering in PBEsol, and so may be wrong.", "In r²SCAN its ρλ differs 6.6-fold between directions, so a polycrystal's Hall coefficient can lie far from this mean."]}, "run_times": ["r²SCAN relaxation of the crystal, with a search for lower electronic states, in our DFT code (3 atoms): 171 s on 32 vCPUs (Intel Xeon).", "r²SCAN Fermi sheets at 295 K, with their orbits in a magnetic field, in our DFT code (3 atoms): 83 s on 16 vCPUs (Intel Xeon).", "r²SCAN Fermi sheets at 0 K, with their orbits in a magnetic field, in our DFT code, 2 runs (3 atoms): 26 to 46 s each on 16 vCPUs (AMD EPYC, Intel Xeon).", "PBEsol Fermi sheets at 295 K, with their orbits in a magnetic field, in our DFT code (3 atoms): 67 s on 16 vCPUs (Intel Xeon).", "LAK Fermi sheets at 295 K, with their orbits in a magnetic field, in our DFT code (3 atoms): 41 s on 16 vCPUs (AMD EPYC).", "HSE06 Fermi sheets at 295 K, with their orbits in a magnetic field, in our DFT code (3 atoms): 74 s on 16 vCPUs (Intel Xeon).", "r²SCAN with spin–orbit coupling Fermi sheets at 295 K, with their orbits in a magnetic field, in our DFT code (3 atoms): 81 s on 16 vCPUs (Intel Xeon).", "r²SCAN phonons and their Hall coefficient, in our DFT code (3 atoms): 1,550 s on 32 vCPUs (Intel Xeon).", "PBEsol relaxation of the crystal, with a search for lower electronic states, in our DFT code (3 atoms): 66 s on 32 vCPUs (AMD EPYC).", "PBEsol phonons and their Hall coefficient, in our DFT code (3 atoms): 1,012 s on 32 vCPUs (AMD EPYC 9755).", "RPBE relaxation of the crystal, with a search for lower electronic states, in our DFT code (3 atoms): 122 s on 32 vCPUs (Intel Xeon).", "RPBE phonons and their Hall coefficient, in our DFT code (3 atoms): 1,626 s on 32 vCPUs (Intel Xeon)."]}